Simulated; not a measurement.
{"material": "amorphous Ge₃₆As₃₀Se₃₄", "family": "selector and phase-change alloys", "design": {"base": "Se", "second": "Ge", "second_percent": 36, "third": "As", "third_percent": 30, "fourth": null, "fourth_percent": 0}, "nominal_atomic_percent": {"As": 30.0, "Ge": 36.0, "Se": 34.0}, "method": "A learned potential (a NEP) cooled 6 melts of about 100 atoms (starting temperature 1200 K) at 0.7 K/ps, under 0.3 GPa, and another, PET-MAD, annealed them. r²SCAN+rVV10 then relaxed each glass's atoms and volume at 0 K. The melts were cooled under a load, which was chosen to bring six trial glasses near their measured densities. So fast a quench leaves more disorder than a real glass has, and the composition may really crystallise or unmix. VASP then calculated the cells in r²SCAN+rVV10 at one k-point, without spin. A cell counts as relaxed if no force is over 0.15 eV/Å. A learned potential proposes how the ions follow a strain or a field, and directions in which it slides are pinned. That can leave one cell's modulus a fifth too high. The moduli are Voigt's averages, an upper bound. Neighbours are counted within 0.4 Å of the sum of their covalent radii but not across four-membered rings, and their means are over the atoms. The mean bond length averages each kind of bond's median. The formation energy is from the elements' crystals and molecules, whose runs had their own cutoff and k-meshes, with no correction. The electrons' responses are plain r²SCAN's. The spectrum is of independent electrons on a finer mesh, with the empty bands raised by HSE06's shift. Tauc's line is fitted where α is 100,000 to 400,000 per cm. The index is at 1550 nm, from that spectrum alone. The index leaves out the defects' absorption, below the Tauc gap or under 0.25 eV in r²SCAN. A nearly gapless cell's index can be a fifth from the others'.", "check_against_measurements": {"summary": "Against measurements on chalcogenide films and glasses, this method's mean error, and its root-mean-square error in a change, were: density 3% low and 4% (32 cases, and 1 with no value); Young's modulus 14% low and 20% (32 cases); index 7% high and 11% (18 cases); dielectric constant κ 4% high and 24% (8 cases, and 2 with no value); Tauc gap 22% low and 29% (27 cases). Over amorphous materials of all sorts, they were 1% high and 2% for 50 bond lengths, and 1% high and 13% for 53 coordination numbers. Between like materials the Tauc gap did no better than predicting no change. There were too few cases to judge dielectric constant κ. No formation energy or thermal conductivity was compared.", "properties": {"density": {"bar": "met", "least_change_taken_as_resolved": "10%"}, "Young's modulus": {"bar": "missed, with an error in a change of 20%, against a bar of 13% and 44% for predicting no change", "least_change_taken_as_resolved": "22%"}, "refractive index": {"bar": "missed, with an error in a change of 11%, against a bar of 3.5% and 22% for predicting no change", "least_change_taken_as_resolved": "13%"}, "mean bond length": {"bar": "missed, with an error in a change of 2.7% among films, against a bar of 2% and 22% for predicting no change", "least_change_taken_as_resolved": "4%"}, "mean coordination number": {"bar": "missed, with an error in a change of 13% (15% among films), against a bar of 10% and 69% for predicting no change", "least_change_taken_as_resolved": "17%"}}, "failed": {"Tauc gap, between like materials": "an error in a change of 29%, against a bar of 9% and 24% for predicting no change"}}, "remarks": ["Tauc's line is fitted to the cells' mean r²SCAN spectrum of independent electrons, raised by that much, where α is 100,000 to 400,000 cm⁻¹."], "density_g_per_cm3": {"mean": 4.78, "standard_error": 0.033, "cells": 6}, "youngs_modulus_gpa": {"mean": 32.691, "standard_error": 1.365, "cells": 6}, "refractive_index": {"mean": 3.71, "standard_error": 0.082, "cells": 4}, "static_dielectric_constant": {"mean": 18.491, "standard_error": 0.722, "cells": 3}, "tauc_gap_ev": {"mean": 0.868, "standard_error": 0.041, "cells": 4}, "mean_coordination": {"mean": 3.013, "standard_error": 0.01, "cells": 6}, "mean_bond_length_angstrom": {"mean": 2.458, "standard_error": 0.002, "cells": 6}, "formation_energy_ev_per_atom": {"mean": -0.044, "standard_error": 0.003, "cells": 6}, "reuss_lower_bound_on_youngs_modulus_gpa": 29.809, "neighbours": {"As": {"As": {"number": 1.478, "median_distance_angstrom": 2.494}, "Ge": {"number": 1.4, "median_distance_angstrom": 2.486}, "Se": {"number": 0.206, "median_distance_angstrom": 2.417}}, "Ge": {"As": {"number": 1.167, "median_distance_angstrom": 2.486}, "Ge": {"number": 0.694, "median_distance_angstrom": 2.516}, "Se": {"number": 1.884, "median_distance_angstrom": 2.421}}, "Se": {"As": {"number": 0.181, "median_distance_angstrom": 2.417}, "Ge": {"number": 1.995, "median_distance_angstrom": 2.421}}}, "spectrum": {"note": "Near and below the gap it includes the defect states that so fast a quench leaves.", "photon_energy_ev": [0.4, 0.9, 1.4, 1.9, 2.4, 2.9, 3.4, 3.9], "epsilon_2": [0.0, 2.685, 3.878, 5.955, 8.263, 10.142, 11.644, 12.433]}, "notes_on_the_results": {"remarks": ["Cell 4 gave no response to a field. Its ε∞ was very uneven or far too large, as a level in the gap can make it, and is left out.", "HSE06's highest filled and lowest empty levels at Γ, which may be a defect's, lie 1.00, 0.61, 0.79, 0.66 eV apart in the cells. It puts the six levels on each side of the gap 0.36 eV further apart, on average, than r²SCAN does.", "The cells' own indices are 3.676, 3.890, 3.768, 3.496, and those cells' mean density is 4.766 g/cm³."]}, "run_times": ["melt and quench on a learned NEP in LAMMPS, and an anneal on PET-MAD-S 1.6, 6 runs (100 atoms): 741 to 915 s each on 4 vCPUs (AMD EPYC, Intel Xeon).", "r²SCAN+rVV10 relaxation in VASP, 6 runs (100 atoms): 233 to 1,637 s each on 16 vCPUs (AMD EPYC, Intel Xeon).", "r²SCAN response to a field in VASP, 4 runs (100 atoms): 1,227 to 3,155 s each on 16 vCPUs (AMD EPYC).", "r²SCAN+rVV10 force constants in VASP, 4 runs (100 atoms): 338 to 787 s each on 16 vCPUs (AMD EPYC, Intel Xeon).", "r²SCAN+rVV10 elastic constants in VASP, 6 runs (100 atoms): 703 to 1,088 s each on 16 vCPUs (AMD EPYC, Intel Xeon).", "HSE06 levels in VASP, 4 runs (100 atoms): 101 to 153 s each on 16 vCPUs (AMD EPYC, Intel Xeon).", "r²SCAN optical spectrum in VASP, 4 runs (100 atoms): 198 to 385 s each on 16 vCPUs (AMD EPYC)."]}